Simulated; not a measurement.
{"formula": "CrGa4", "space_group": "Im-3m", "property": "surface energy and work function", "of": {"face": "(1 1 0)", "terminations": ["2 Ga, with CrGa2 at 1.98 Å beneath it as cut", "CrGa2, with 2 Ga at 1.98 Å beneath it as cut"]}, "method": {"name": "r²SCAN on a slab", "program": "dft", "known_error": "In our r²SCAN tests, work functions were 0.2 eV too low on average and up to 0.7 (37 faces of 16 crystals), and five elements' mean surface energies within 21% of measurement; compounds' are untested."}, "notes": ["The slab has no spin, so any moment that Cr would take up at the face is left out.", "The surface stress is rough: in our test on one face of a metal, it went from 0.8 to 1.9 N/m with the mesh and the thickness.", "The cut breaks 18.0 Ga–Ga (2.80 Å) and 9.0 Cr–Ga (2.42 Å) bonds per nm², for the two new faces together.", "The slab's two sides differ, so its energy and stress are their means, and any pair of numbers is in the order of the terminations.", "The slab is bare and stoichiometric. A learned potential (PET-OMat) chose its cut and starting positions, from which r²SCAN relaxed it, with its middle held. A reconstruction may have been missed, and no other thickness was tried."], "values": {"mean_surface_energy_J_per_m2": 1.65, "work_function_eV": [3.44, 4.27], "mean_tensile_surface_stress_averaged_over_directions_N_per_m": -0.1, "outer_atoms_move_out_from_slab_middle_A": [{"Ga": -0.18}, {"Cr": -0.03, "Ga": -0.03}]}, "structure": {"cell": {"a": 5.6}, "sites": [["Cr", "2a", 0, 0, 0], ["Ga", "8c", 0.25, 0.25, 0.25]], "relaxed_in": "r²SCAN", "starting_structure": "a calculated one from the Materials Project", "slab": {"atoms": 20, "thickness_A": 15.8, "surface_cell": {"a": 4.85, "b": 4.85, "gamma": 109.5}}}, "ground_state": {"method": "r²SCAN", "program": "dft", "energy_above_hull_meV_per_atom": 0, "magnetic_order": "none"}, "notes_on_the_results": {"notes": ["Another cut of this face gives 1.59 J/m²."]}, "run_times": {"this_property": ["The learned potential PET-OMat, first guess at the structure, which DFT may not use (5 atoms): 9 s on 4 vCPUs (AMD EPYC).", "The learned potential PET-OMat, screening and relaxations of candidate slabs, 3 runs (at most 112 atoms): from 36 s (1 face) to 2.9 min (7 faces) on 16 vCPUs (Intel Xeon), summing to 4.5 min.", "r²SCAN relaxation in a fixed cell, 5 runs (cell with vacuum): from 26 s (30 atoms, 49 k-points, 5 steps) to 3.1 min (60 atoms, 24 k-points, 6 steps) on 16 vCPUs (AMD EPYC), summing to 6.9 min.", "r²SCAN single point, 8 runs: from 23 s (10 atoms, 1,190 k-points) to 3.1 min (60 atoms, 48 k-points, cell with vacuum) on 16 vCPUs (AMD EPYC), summing to 8.8 min.", "r²SCAN single point, 2 runs (5 atoms): 35 s (2,448 k-points) and 43 s (2,400 k-points) on 4 vCPUs (AMD EPYC).", "Together these used 5.5 vCPU-hours.", "These runs were for 5 cuts of its faces together."]}}